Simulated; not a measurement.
{"material": "amorphous SiO₂/largely crystalline HfO₂ with an oxide layer of 50% Ce and 50% Ga", "family": "dipole layers between amorphous silica and largely crystalline hafnia", "design": {"dopant": "Ce", "codopant": "Ga", "share": 50}, "added_cations_1e14_per_cm2": {"Ce": 3.63, "Ga": 3.63}, "method": "Learned potentials made this structure. NEP89 quenched the two films, and PET-MAD relaxed them, and then, with every mass set to 25 u, melted the middle of the stack at 5000 K, held it at 3200 K for 4.5 ps, cooled it to 1400 K in 9 ps and then to 100 K, and relaxed it. r²SCAN at 500 eV (PAW, Γ point, dipole correction) then relaxed it for up to 12 steps, towards 0.12 eV/Å. Atoms tagged 0 stayed where the potentials put them, and those tagged 2 moved as one body. The undoped stacks' and crystalline oxides' values were calculated beforehand in the DFT code, with the same PAW files. A threshold shift is the vacuum step of a blank, which is the same stack with a layer of HfO₂, less this stack's.", "check_against_measurements": "This method missed its check: for six elements, differences between mean shifts were 0.32 V off, where 0.25 was allowed and predicting no change gives 0.44. That supports a large change's direction, and not its size. The other quantities are unchecked. No measured shift was compared for Ce. No measured shift was compared for Ga.", "limits": "There is no silicon channel, gate metal or fixed charge, and the layer was put at the interface by hand. The potentials have no explicit long-range electrostatics. PET-MAD's energies favour large dipoles more than r²SCAN's do, so it probably exaggerates differences between layers. The slab's free faces can set its gap. The melt's height is fixed by an assumed volume for each oxide, which the added thickness mostly repeats.", "note": "This is one small glass. Its step scatters from glass to glass by 0.6 to 1.2 V, depending on the layer, so only the mean of many is a prediction. A state's shares are as the DFT code divides it among the atoms, and another division would give other shares.", "zero_of_the_shifts": "The blank only adds HfO₂ to HfO₂, which should shift nothing, yet its vacuum step lies 0.26 ± 0.05 V from that of the stack with no layer, for an unknown cause. So the zero of these shifts is unsure by about that much, and those from the blank were mostly more negative than the measured ones. This layer's mean shift is negative from the blank and positive from the stack with no layer, so the calculation doesn't show which way it moves a threshold.", "threshold_shift_of_all_cells_V": {"mean": -0.253, "standard_error": 0.059, "cells": 126, "mean_from_the_stack_with_no_layer": 0.024}, "r2SCAN": {"vacuum_step_hafnia_less_silica_eV": -0.807, "slab_gap_eV": 1.04, "highest_filled_state_shares": {"O": 0.95, "Si": 0.0, "Hf": 0.05, "Ga": 0.0, "Ce": 0.0}, "lowest_empty_state_shares": {"O": 0.03, "Si": 0.0, "Hf": 0.0, "Ga": 0.0, "Ce": 0.97}, "threshold_shift_V": -0.873, "largest_force_left_eV_per_angstrom": 0.794, "dopants": {"Ce": {"effective_coordination_number": 4.2, "oxygen_bond_angstrom": 2.178, "share_of_its_oxygens_on_Si": 0.53, "share_of_its_oxygens_on_Hf": 0.53}, "Ga": {"effective_coordination_number": 4.08, "oxygen_bond_angstrom": 1.879, "share_of_its_oxygens_on_Si": 0.47, "share_of_its_oxygens_on_Hf": 0.53}}, "Si_O_Si_bridges": 40, "oxygens_on_one_Si": 16, "O_O_bonds": 0}, "structure_from_the_learned_potentials": {"cell_angstrom": [10.5, 10.5, 29.0], "elements": "O O Si O O Si O Si Si O O O Si O O O O O O O O O O Si O O O O O Si Si O Si Si O O O O Si O O O O Si Si O Si Si Si O O Si Si O Si O O O Si O O O Si O Si O O Si O O O Si O O Hf O O O Hf O Hf O O O O O O Hf O O Hf O O O O O Hf O Hf O Hf O Hf O Hf Hf O Hf Hf Hf O Hf O O Hf O O Hf O Hf O Hf O O O O O O O O Hf Hf O Hf O O O O Hf O Hf O O O Ga O Ce O O O O O O Ce Ga Ce O Ga O O O O O Ga Ce O", "tags": "1011100100000111101111000110011001011110001000101000001011010010000110101212212112111221121111211222112222122221212121221122122111121112222112121111111111111111111111", "positions_angstrom": [[3.248, 9.527, 18.34], [4.267, 9.809, 8.682], [1.869, 2.547, 10.339], [7.088, 1.59, 11.029], [0.441, 1.858, 10.622], [1.011, 0.326, 6.635], [6.202, 9.382, 6.762], [7.463, 0.17, 11.756], [4.406, 6.244, 7.103], [1.91, 1.123, 5.533], [3.037, 5.492, 7.494], [6.726, 3.792, 5.074], [10.164, 8.204, 6.522], [1.12, 6.533, 9.952], [5.996, 9.913, 15.001], [3.245, 9.369, 12.921], [8.847, 3.746, 10.936], [7.624, 4.59, 7.492], [2.377, 9.438, 10.493], [7.696, 6.398, 15.437], [2.492, 3.118, 11.735], [2.895, 1.386, 9.785], [8.337, 10.475, 7.752], [10.288, 6.881, 9.063], [7.386, 8.302, 8.801], [1.861, 3.775, 9.234], [8.325, 9.608, 10.853], [5.408, 3.419, 7.356], [9.9, 5.67, 8.057], [1.836, 9.369, 12.089], [9.058, 6.375, 16.308], [10.489, 1.35, 7.34], [3.357, 1.663, 6.06], [1.225, 6.374, 11.583], [8.288, 2.269, 6.42], [0.068, 5.398, 12.112], [2.615, 5.678, 12.145], [0.091, 1.081, 16.459], [7.919, 8.122, 10.308], [9.252, 4.658, 5.57], [2.946, 2.609, 7.341], [0.332, 9.541, 5.909], [8.586, 6.013, 17.855], [2.288, 4.052, 7.669], [7.985, 3.82, 6.102], [8.599, 2.178, 9.056], [7.752, 2.824, 10.238], [4.647, 9.438, 7.141], [2.805, 10.385, 9.222], [0.233, 6.815, 5.887], [1.908, 10.267, 7.859], [6.268, 4.406, 8.345], [8.918, 1.454, 7.658], [4.84, 5.424, 5.738], [2.714, 4.197, 12.927], [10.433, 8.205, 8.136], [6.223, 3.79, 15.156], [6.51, 3.776, 9.781], [7.622, 9.087, 7.415], [9.188, 7.14, 10.216], [4.16, 0.255, 6.288], [5.475, 5.844, 8.312], [9.439, 4.266, 12.337], [4.175, 7.852, 6.894], [10.364, 5.351, 6.525], [8.543, 8.26, 6.362], [1.026, 4.237, 6.668], [4.63, 3.447, 15.088], [1.189, 7.872, 12.2], [4.233, 2.712, 5.144], [6.079, 9.958, 12.161], [5.255, 3.833, 5.759], [0.558, 3.202, 17.954], [6.646, 0.842, 23.866], [6.943, 2.63, 19.778], [6.65, 4.341, 23.876], [1.395, 0.84, 23.866], [7.997, 0.826, 19.877], [2.691, 9.582, 23.497], [10.096, 2.961, 13.096], [9.615, 4.414, 18.698], [9.416, 2.59, 22.107], [5.546, 0.802, 20.31], [0.22, 0.952, 19.942], [8.492, 0.687, 12.928], [9.088, 7.842, 23.918], [6.694, 6.088, 21.914], [4.381, 7.786, 18.551], [3.976, 4.045, 16.429], [6.691, 9.592, 21.909], [1.922, 5.908, 19.799], [2.788, 7.758, 20.034], [0.442, 6.138, 18.536], [4.868, 8.031, 16.472], [6.696, 2.598, 21.912], [4.165, 4.055, 13.634], [9.351, 0.797, 18.225], [1.443, 6.086, 21.914], [2.693, 2.586, 23.5], [6.647, 7.843, 23.868], [4.311, 0.762, 18.695], [8.06, 4.457, 20.014], [7.943, 9.588, 23.493], [4.163, 9.584, 22.107], [0.029, 0.84, 22.393], [7.944, 2.588, 23.497], [5.458, 8.032, 20.278], [7.944, 6.088, 23.499], [2.692, 6.083, 23.502], [0.028, 7.838, 22.393], [3.836, 7.836, 23.924], [4.525, 4.485, 18.333], [3.841, 4.334, 23.926], [7.878, 0.474, 16.509], [5.277, 7.836, 22.396], [8.005, 7.581, 19.896], [4.166, 6.086, 22.113], [4.158, 9.069, 14.873], [1.395, 7.835, 23.869], [0.032, 4.339, 22.397], [3.264, 6.124, 18.232], [1.777, 9.53, 19.842], [9.088, 0.836, 23.918], [9.415, 9.59, 22.101], [9.456, 7.923, 16.504], [3.836, 0.83, 23.92], [1.446, 2.596, 21.913], [2.931, 4.061, 19.594], [0.388, 4.246, 20.296], [8.498, 2.678, 18.295], [6.999, 9.505, 19.884], [5.282, 4.338, 22.4], [8.185, 4.908, 13.071], [1.632, 2.458, 19.596], [5.551, 4.284, 20.256], [4.168, 2.588, 22.113], [1.442, 9.587, 21.91], [9.091, 4.337, 23.92], [5.277, 0.836, 22.394], [0.248, 8.074, 20.315], [9.66, 7.796, 18.661], [1.399, 4.338, 23.875], [4.899, 7.56, 13.646], [9.416, 6.089, 22.11], [6.925, 5.982, 19.985], [2.874, 0.835, 20.175], [4.89, 8.145, 11.789], [6.752, 7.42, 11.151], [5.812, 6.117, 18.457], [0.56, 9.571, 18.166], [8.443, 9.438, 18.353], [8.61, 3.072, 15.333], [1.744, 3.94, 14.208], [0.312, 3.147, 15.55], [7.713, 4.686, 14.752], [7.014, 1.53, 14.954], [2.562, 9.812, 15.642], [10.223, 1.319, 12.24], [5.8, 9.682, 18.242], [5.458, 2.513, 18.32], [10.077, 5.223, 15.87], [4.818, 1.822, 15.051], [2.587, 1.551, 17.817], [1.636, 0.123, 16.914], [7.058, 8.822, 16.459], [0.843, 10.47, 12.641]]}, "structure_after_r2SCAN": {"cell_angstrom": [10.5, 10.5, 29.0], "elements": "O O Si O O Si O Si Si O O O Si O O O O O O O O O O Si O O O O O Si Si O Si Si O O O O Si O O O O Si Si O Si Si Si O O Si Si O Si O O O Si O O O Si O Si O O Si O O O Si O O Hf O O O Hf O Hf O O O O O O Hf O O Hf O O O O O Hf O Hf O Hf O Hf O Hf Hf O Hf Hf Hf O Hf O O Hf O O Hf O Hf O Hf O O O O O O O O Hf Hf O Hf O O O O Hf O Hf O O O Ga O Ce O O O O O O Ce Ga Ce O Ga O O O O O Ga Ce O", "tags": "1011100100000111101111000110011001011110001000101000001011010010000110101212212112111221121111211222112222122221212121221122122111121112222112121111111111111111111111", "positions_angstrom": [[4.433, 10.617, 18.057], [4.267, 9.809, 8.682], [2.066, 2.627, 10.38], [6.968, 1.461, 10.973], [0.62, 2.083, 10.818], [1.011, 0.326, 6.635], [6.202, 9.382, 6.762], [7.432, 0.109, 11.812], [4.406, 6.244, 7.103], [1.91, 1.123, 5.533], [3.037, 5.492, 7.494], [6.726, 3.792, 5.074], [10.164, 8.204, 6.522], [1.243, 6.669, 9.743], [6.708, 10.968, 14.705], [3.409, 9.115, 12.872], [8.631, 3.578, 11.267], [7.624, 4.59, 7.492], [2.33, 9.43, 10.465], [8.636, 7.265, 15.266], [2.93, 3.21, 11.652], [2.934, 1.374, 9.796], [8.337, 10.475, 7.752], [10.288, 6.881, 9.063], [7.386, 8.302, 8.801], [1.957, 3.804, 9.249], [8.231, 9.498, 10.918], [5.408, 3.419, 7.356], [9.9, 5.67, 8.057], [1.965, 9.244, 12.081], [9.943, 7.28, 16.225], [10.489, 1.35, 7.34], [3.357, 1.663, 6.06], [1.408, 6.347, 11.316], [8.288, 2.269, 6.42], [0.56, 4.96, 11.467], [2.911, 5.846, 11.8], [1.113, 1.929, 16.223], [7.881, 8.035, 10.306], [9.252, 4.658, 5.57], [2.946, 2.609, 7.341], [0.332, 9.541, 5.909], [9.543, 7.171, 17.811], [2.288, 4.052, 7.669], [7.985, 3.82, 6.102], [8.599, 2.178, 9.056], [7.682, 2.735, 10.254], [4.647, 9.438, 7.141], [2.812, 10.368, 9.226], [0.233, 6.815, 5.887], [1.908, 10.267, 7.859], [6.268, 4.406, 8.345], [8.918, 1.454, 7.658], [4.84, 5.424, 5.738], [2.996, 4.43, 12.716], [10.433, 8.205, 8.136], [6.75, 4.893, 14.096], [6.501, 3.765, 9.792], [7.622, 9.087, 7.415], [9.202, 7.097, 10.229], [4.16, 0.255, 6.288], [5.475, 5.844, 8.312], [9.768, 4.275, 12.197], [4.175, 7.852, 6.894], [10.364, 5.351, 6.525], [8.543, 8.26, 6.362], [1.026, 4.237, 6.668], [5.37, 4.47, 14.831], [1.237, 7.744, 12.124], [4.233, 2.712, 5.144], [6.117, 9.855, 12.413], [5.255, 3.833, 5.759], [1.474, 3.88, 17.952], [7.852, 1.959, 23.611], [8.051, 3.749, 19.52], [7.855, 5.459, 23.621], [2.601, 1.957, 23.612], [9.258, 1.979, 19.769], [3.896, 10.7, 23.243], [10.127, 2.981, 13.191], [10.741, 5.497, 18.464], [10.622, 3.707, 21.852], [6.766, 1.932, 20.002], [1.488, 1.953, 19.901], [8.647, 0.758, 12.739], [10.294, 8.959, 23.664], [7.9, 7.206, 21.66], [5.553, 8.875, 18.331], [5.055, 5.257, 16.179], [7.897, 10.709, 21.654], [3.006, 7.072, 19.522], [4.026, 8.862, 19.814], [1.54, 7.24, 18.233], [6.014, 9.05, 16.233], [7.901, 3.715, 21.658], [4.39, 4.66, 13.507], [10.68, 1.992, 18.295], [2.649, 7.203, 21.66], [3.899, 3.703, 23.246], [7.853, 8.96, 23.613], [5.494, 1.874, 18.372], [9.226, 5.55, 19.768], [9.148, 10.706, 23.238], [5.369, 10.702, 21.852], [1.235, 1.957, 22.138], [9.149, 3.705, 23.242], [6.672, 9.211, 20.001], [9.149, 7.206, 23.245], [3.898, 7.201, 23.247], [1.234, 8.956, 22.139], [5.042, 8.953, 23.67], [5.657, 5.606, 18.105], [5.047, 5.451, 23.672], [8.881, 1.374, 15.683], [6.483, 8.953, 22.142], [9.218, 8.814, 19.675], [5.371, 7.203, 21.859], [5.067, 9.751, 14.561], [2.6, 8.953, 23.615], [1.238, 5.456, 22.142], [4.382, 7.253, 17.983], [3.018, 10.612, 19.622], [10.293, 1.953, 23.663], [10.62, 10.707, 21.846], [10.488, 8.811, 16.215], [5.041, 1.948, 23.665], [2.651, 3.713, 21.658], [4.046, 5.188, 19.298], [1.576, 5.394, 20.023], [9.541, 3.735, 18.004], [8.187, 10.672, 19.601], [6.488, 5.455, 22.146], [9.206, 5.567, 12.919], [2.858, 3.545, 19.433], [6.693, 5.325, 19.992], [5.374, 3.706, 21.858], [2.647, 10.704, 21.656], [10.297, 5.454, 23.666], [6.483, 1.953, 22.14], [1.491, 9.106, 20.028], [10.817, 8.969, 18.371], [2.604, 5.456, 23.62], [5.344, 7.737, 14.043], [10.621, 7.206, 21.856], [8.213, 7.16, 19.72], [4.129, 1.946, 19.92], [4.923, 7.549, 12.173], [6.749, 7.259, 11.134], [6.941, 7.223, 18.306], [1.782, 10.653, 17.968], [9.649, 10.687, 18.031], [8.932, 4.114, 15.313], [1.883, 4.377, 13.86], [0.578, 3.793, 15.436], [8.301, 5.671, 14.461], [7.66, 2.482, 14.37], [3.622, 10.782, 15.281], [10.432, 1.272, 12.29], [7.004, 10.849, 17.916], [6.566, 3.643, 18.034], [10.876, 5.948, 16.127], [5.656, 2.89, 15.124], [3.697, 2.591, 17.556], [2.825, 1.145, 16.65], [8.121, 10.016, 16.095], [1.016, 10.385, 12.685]]}, "run_times": ["melt and quench of 2 cells with the learned potential PET-MAD, 64 runs (166 atoms): 2,570 to 5,156 s each on 4 vCPUs (AMD EPYC, Intel Xeon).", "r²SCAN relaxation, 128 runs (166 atoms): 388 to 4,850 s each on 16 vCPUs (AMD EPYC, Intel Xeon).", "HSE06 single point, 4 runs (166 atoms): 879 to 1,239 s each on 16 vCPUs (AMD EPYC, Intel Xeon)."]}